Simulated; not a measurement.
{"formula": "LiMn(SO4)F", "space_group": "P-1", "property": "altermagnetism and spin splitting", "method": {"name": "r²SCAN+U (U = 1.7 eV on Mn)", "program": "dft", "known_error": "Its classing of a given order agreed with a second analysis for all 137 antiferromagnets in our tests, so it is as sure as the calculated order and structure."}, "notes": ["The remaining notes are on the crystal's structure and ground state.", "In our tests on oxides of divalent Mn or Ni, the gap in r²SCAN with a U was mostly too narrow, by up to 1.8 eV.", "r²SCAN+U can choose the wrong magnetic order, or give one to a crystal that really has none."], "structure": {"cell": {"a": 5.193, "b": 5.613, "c": 7.421, "alpha": 106.43, "beta": 108.64, "gamma": 97.8}, "sites": [["Li", "2i", 0.2727, 0.638, 0.3067], ["Mn", "1a", 0, 0, 0], ["Mn", "1b", 0, 0, 0.5], ["S", "2i", 0.3239, 0.6368, 0.7489], ["O", "2i", 0.0888, 0.6423, 0.8216], ["O", "2i", 0.2828, 0.7656, 0.5959], ["O", "2i", 0.3297, 0.3675, 0.6509], ["O", "2i", 0.4068, 0.2378, 0.0806], ["F", "2i", 0.1327, 0.9059, 0.2599]], "relaxed_in": "r²SCAN+U (U = 1.7 eV on Mn)", "starting_structure": "a calculated one from the Materials Project"}, "values": {"is_altermagnet": false, "largest_spin_moment_within_a_sphere_μB": 4.21}, "ground_state": {"method": "r²SCAN+U", "program": "dft", "energy_above_hull_meV_per_atom": 9, "magnetic_order": "antiferromagnetic"}, "notes_on_the_results": {"notes": ["In the calculated order, spins are opposed in all of the Mn1–Mn2 pairs at 3.71 Å and in all of the Mn1–Mn1 pairs at 5.19 Å. An element's sites are numbered as they come in the structure. The real crystal's pattern can be another.", "It isn't an altermagnet, since a translation takes one spin's atoms to the other's, which makes the two spins' bands the same at every k-point. None of the orders that were searched is one."]}}